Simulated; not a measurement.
{"formula": "LiBaAs", "space_group": "P-6m2", "property": "point defect", "of": {"defect": "As vacancy"}, "method": {"name": "r²SCAN+rVV10 supercell at one k-point, searched from several starting structures in PBEsol, corrected for its size, and set against HSE06's band edges", "program": "VASP 6.6.1, with our DFT code for the band edges and the permittivity, and pydefect 0.10.1 for the correction", "known_error": "Seven anion vacancies' levels were 0.6 eV from measured ones on average; formation energies were 0.5 eV off for Schottky and Frenkel pairs, nearly all in halides, and a like calculation of neutral oxygen vacancies was 0.8 eV off."}, "notes": ["Charges from +3 to +1 were calculated, in a supercell of 48 atoms whose images lie 11.9 Å apart. There, at one mean-value k-point, away from Γ, VASP relaxed seven defect structures with PBEsol, and then, with r²SCAN+rVV10, the best at each charge that the defect held. A relaxation stops, often at its first step in the second functional, once it is predicted to gain under 4 meV more in the first or 8 meV in the second, and that gain is counted. One that runs out of steps may have up to 50 meV left. The size correction (after Kumagai and Oba) uses a static permittivity of 14 to 31 by axis.", "The remaining notes are on the crystal's structure and ground state.", "A real form can lie above another if it is made at high pressure or temperature. DFT can also misrank two forms, as r²SCAN puts rutile above anatase, and hcp Co above bcc."], "caution": "Some of these results are doubtful; see the notes after them.", "structure": {"cell": {"a": 4.506, "c": 4.571}, "sites": [["Li", "1a", 0, 0, 0], ["Ba", "1d", "1/3", "2/3", 0.5], ["As", "1e", "2/3", "1/3", 0]], "relaxed_in": "r²SCAN+rVV10", "starting_structure": "a calculated one from the Materials Project"}, "values": {"host_band_gap_eV": 1.22, "stable_charges": [2, 1, 0], "further_charges_may_be_stable": true, "transition_levels": [{"charges": "+2/+1", "above_valence_band_eV": 0.7, "below_conduction_band_eV": 0.52}, {"charges": "+1/0", "above_valence_band_eV": 1.22, "below_conduction_band_eV": 0.01, "kind": "shallow donor"}], "formation_energy_with_fermi_level_at_valence_band_top_eV": {"+3": -0.92, "+2": -0.95, "+1": -0.24, "0": 0.97}, "formation_energy_with_fermi_level_in_mid_gap_eV": 0.28, "growth_for_these_energies": {"favours_the_defect": "most", "chemical_potentials_from_elements_at_0_K_eV": {"As": -3.24}, "in_equilibrium_with": ["solid Li₄BaAs₂ from OQMD", "solid Ba₅As₃ from the Materials Project"]}, "opposite_growth": {"chemical_potentials_from_elements_at_0_K_eV": {"As": -1.48}, "in_equilibrium_with": ["solid Li₄BaAs₂ from OQMD", "solid Ba₅As₄ (structure by analogy)"], "adds_to_formation_energy_eV": 1.77}, "unpaired_electrons": {"+2": 1, "+1": 0}, "capture_of_a_carrier": {"charge_before": 1, "captures": "hole", "zero_phonon_line_eV": 0.7, "relaxation_energy_eV": 0.27, "mean_phonon_energy_meV": 29, "huang_rhys_factor": 9.1, "classical_barrier_to_nonradiative_capture_eV": 0.18, "emission_peak_if_radiative_eV": 0.44, "emission_width_at_300_K_eV": 0.29}}, "ground_state": {"method": "r²SCAN+rVV10", "program": "our DFT code", "energy_above_hull_meV_per_atom": 44, "magnetic_order": "none"}, "notes_on_the_results": {"notes": ["Aligned by the mean electrostatic potential, HSE06's valence-band top lies 0.24 eV below r²SCAN+rVV10's, and its conduction-band bottom 0.09 eV above r²SCAN+rVV10's, whose gap is 0.89 eV with the supercell's settings. Unless it is said below, a deep level stays put while those edges move, so its depth changes by that edge's shift.", "The level (+1/0) is shallow: no supercell had that charge, and a hydrogen-like model with a calculated band mass of 0.21 free-electron masses binds it by under 0.01 eV.", "At a charge of +2, with one unpaired electron, its 3 nearest Li (at first 2.60 Å away) move about 0.15 Å outwards. At a charge of +1, its 3 nearest Li (at first 2.60 Å away) move by under 0.05 Å on average.", "At a charge of +1 the defect can capture a hole from the valence-band top, which frees 0.70 eV. The atoms then move, by 2.2 amu^½ Å in mass-weighted distance, and give 0.27 eV to phonons, so the emission peaks at 0.44 eV. Of that relaxation, 0.11 eV is the correction for the cell's size, mostly for the ions' polarisation beyond it. The motion and its forces are only those within the cell. By the forces that set off that motion, the phonons' mean energy is 29 meV, and so the Huang–Rhys factor is 9.1. That makes the band 0.21 eV wide at half its height in the cold, and 0.29 eV at 300 K. The two states' parabolas cross 0.18 eV up, which is the classical barrier to capture without light. Any error in HSE06's gap passes into these energies. Stiff modes rule the phonons' mean energy, so the Huang–Rhys factor is a lower bound. In our tests in GaN, this method's emission peaks were 0.15 to 0.9 eV too low.", "No run was made at a charge of 0, so a deeper state there isn't ruled out. No run was made at a negative charge, since the search stops where PBEsol shows no level of the defect's own for more electrons, so such a state isn't ruled out. No search was made for a distortion that traps its electron on the host's atoms, and one so light is taken to stay free.", "With the Fermi level less than 0.47 eV above the valence-band top its energy is below zero, so it would form until it had pushed the Fermi level back.", "The remaining notes are on the crystal's structure and ground state.", "The crystal lies 44 meV per atom above another structure of this formula, one built by analogy with a form of LiBaP, in space group P6_3/mmc.", "At its size, the gap in r²SCAN+rVV10 is typically 20 to 40% too narrow, by our tests, and can be under half the real one."]}, "run_times": {"this_property": ["Our DFT code, r²SCAN single point, 2 runs (3 atoms): 7 s (5×5×5 k-mesh) and 7 s (8×8×8 k-mesh) on 4 vCPUs (AMD EPYC).", "Our DFT code, r²SCAN single point with band energies, 2 runs (3 atoms, 7×7×7 k-mesh): 7 s (bands at 3 k-points) and 11 s (bands at 133 k-points) on 4 vCPUs (AMD EPYC).", "Our DFT code, HSE06 single point with band energies (3 atoms, 6×6×6 k-mesh, bands at 1 k-point): 21 s on 16 vCPUs (AMD EPYC).", "Our DFT code, r²SCAN single point with band energies (3 atoms, 7×7×7 k-mesh, bands at 4 k-points): 8 s on 4 vCPUs (Intel Xeon).", "Our DFT code, r²SCAN DFPT Γ-point phonons, permittivity and Born charges with their ground state (3 atoms, 7×7×7 k-mesh, further k-points of its own for the field's response): 59 s on 4 vCPUs (Intel Xeon).", "pydefect, finite-size charge corrections, 12 runs: 2 s each on 4 vCPUs (AMD EPYC), summing to 24 s.", "Its runs, timed or not, include those on the perfect crystal, and any on an element, but not those behind its hull of competing phases."]}}